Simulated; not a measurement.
{"formula": "HfNiIr2", "space_group": "P4/mmm", "property": "plasma frequency and Fermi velocity", "method": {"name": "r²SCAN", "program": "The DFT code and BoltzTraP2 26.3.1", "known_error": "In our tests on 28 metals, its plasma frequencies missed the measured ones by 13% in the median and were mostly too high, most of all in the magnets Fe and FeSn, at 1.7 and 2.6 times the measured."}, "notes": ["BoltzTraP2 interpolated the bands from 320 irreducible k-points. The sums over the Fermi surface are at 300 K, without spin–orbit coupling. The plasma frequency is Drude's, unscreened. All electrons are taken to have one mean free path λ, which isn't calculated. Correlations that make electrons heavier are left out."], "values": {"plasma_frequency_eV": 5.23, "rms_fermi_velocity_1e5_m_per_s": 4.93, "resistivity_times_mean_free_path_1e-16_ohm_m2": 9.58, "lowest_plasma_frequency_eV": 4.41, "highest_plasma_frequency_eV": 5.59, "resistivity_times_mean_free_path_along_best_axis_1e-16_ohm_m2": 8.54, "resistivity_times_mean_free_path_along_worst_axis_1e-16_ohm_m2": 12.7}, "structure": {"cell": {"a": 3.919, "c": 3.786}, "sites": [["Hf", "1a", 0, 0, 0], ["Ni", "1c", 0.5, 0.5, 0], ["Ir", "2e", 0, 0.5, 0.5]], "relaxed_in": "r²SCAN", "starting_structure": "a calculated one from the Alexandria database"}, "ground_state": {"method": "r²SCAN", "program": "dft", "energy_above_hull_meV_per_atom": 13, "magnetic_order": "none"}, "notes_on_the_results": {"notes": ["The plasma frequency is 5.59 eV in the ab plane and 4.41 along c, with a root mean square of 5.23. On their own k-mesh, these sums have 0.63 states per eV and atom at the Fermi level.", "The resistivity times λ is 8.54 × 10⁻¹⁶ Ω m² in the ab plane and 12.7 along c, with a harmonic mean of 9.58."]}, "run_times": {"this_property": ["r²SCAN single point with band energies, 3 runs (4 atoms, 686 k-points): from 10 s (bands at 129 k-points) to 15 s (bands at 320 k-points) on 4 vCPUs (AMD EPYC), summing to 40 s.", "BoltzTraP2, band interpolation and Boltzmann transport, 2 runs (4 atoms, 5 bands): 10 s (129 irreducible k-points) and 10 s (320 irreducible k-points) on 4 vCPUs (Intel Xeon).", "Together these used 4.0 vCPU-minutes."]}}